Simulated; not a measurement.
{"formula": "Co2Ni2Ir5", "space_group": "C2/m", "property": "electric field gradients and quadrupole couplings", "method": {"name": "r²SCAN", "program": "our DFT code", "known_error": "These runs use our DFT code's usual PAW data, as the ground state did."}, "notes": ["The gradients are for atoms at rest. Vzz is the tensor's principal value of largest size. A coupling is the size of eQVzz/h, for the isotope's tabulated quadrupole moment Q (Stone, IAEA, INDC(NDS)-0833, 2021). A site's number counts its element's sites in the structure's order.", "Spin–orbit coupling is left out, which can move the gradients at and beside Ir. In our tests it moved some heavy elements' by next to nothing, and Bi's in Bi₂Se₃ by over half.", "The gradients are those of the magnetic state, whose order, uneven filling of the orbitals or slight distortion can give a site a gradient or an asymmetry that the structure's symmetry forbids. Where it makes a site's atoms differ, the largest is given. An NQR line leaves out the hyperfine field of that order, which would split it.", "The remaining notes are on the crystal's structure and ground state.", "r²SCAN puts the magnetic metals Cr, Fe and Co too low in energy beside many of their compounds, so one that has been made can seem unstable, most of all where that element is among its competing phases.", "r²SCAN can give a metal moments that are too large, or that the real one lacks, and can choose the wrong order."], "caution": "Some of these results are doubtful; see the notes after them.", "values": {"sites": {"Co": {"Vzz_1e21_V_per_m2": -2.43, "asymmetry": 0.64, "isotope": "59Co", "quadrupole_coupling_size_MHz": 24.7, "highest_NQR_line_MHz": 5.06}, "Ni": {"Vzz_1e21_V_per_m2": -0.95, "asymmetry": 0.61, "isotope": "61Ni", "quadrupole_coupling_size_MHz": 3.71, "highest_NQR_line_MHz": 1.97}, "Ir1": {"Vzz_1e21_V_per_m2": -5.77, "asymmetry": 0.47, "Vzz_axis": "at 54° to its shortest bond (to Co)", "isotope": "191Ir", "quadrupole_coupling_size_MHz": 114, "highest_NQR_line_MHz": 58.9}, "Ir2": {"Vzz_1e21_V_per_m2": -7.49, "asymmetry": 0.86, "Vzz_axis": "at 39° to its shortest bond (to Ni)", "isotope": "191Ir", "quadrupole_coupling_size_MHz": 148, "highest_NQR_line_MHz": 82.5}, "Ir3": {"Vzz_1e21_V_per_m2": 5.82, "asymmetry": 0.67, "Vzz_axis": "along c", "isotope": "191Ir", "quadrupole_coupling_size_MHz": 115, "highest_NQR_line_MHz": 61.6}}}, "structure": {"cell": {"a": 11.089, "b": 3.767, "c": 5.87, "beta": 108.59}, "sites": [["Co", "4i", 0.1051, 0, 0.6574], ["Ni", "4i", 0.4472, 0, 0.6658], ["Ir", "2a", 0, 0, 0], ["Ir", "4i", 0.2246, 0, 0.3386], ["Ir", "4i", 0.3344, 0, 0.0067]], "relaxed_in": "r²SCAN", "starting_structure": "a calculated one from the Alexandria database"}, "ground_state": {"method": "r²SCAN", "program": "our DFT code", "energy_above_hull_meV_per_atom": 67, "magnetic_order": "ferromagnetic"}, "notes_on_the_results": {"notes": ["By Löwdin's projections in our DFT code, Ir1's d orbitals hold 7.94 electrons, and dxy + dx²−y² − (dxz + dyz)/2 − dz² is +0.07, with z along the axis of Vzz; Ir2's d orbitals hold 7.93 electrons, and dxy + dx²−y² − (dxz + dyz)/2 − dz² is +0.04, with z along the axis of Vzz; Ir3's d orbitals hold 7.95 electrons, and dxy + dx²−y² − (dxz + dyz)/2 − dz² is +0.01, with z along the axis of Vzz. These counts move charge from anions to cations, so they compare only between sites with like neighbours, and to about 0.03 electron. A positive imbalance makes Vzz more positive, but uneven p orbitals, which aren't counted, often outweigh it.", "The gradient at Ir1, Ir2 and Ir3 is less sure than the known error says.", "The gradient at Ni is less sure than the known error says. In our repeats of gradients over 0.3 × 10²¹ V/m² that passed our other checks, our DFT code's and VASP's sizes differed by over a quarter at 17 of 48 sites of Ni, against 4% of the sites of most other elements.", "At Co and Ni, a coarser mesh of k-points may change the gradient by up to a quarter, or by 0.04 × 10²¹ V/m² where it is small.", "Where the asymmetry is near 1, Vzz's sign and axis say little."]}, "run_times": {"this_property": ["Our DFT code, r²SCAN single point with electric field gradients (9 atoms, 3,600 k-points, spin-polarised): 3.0 min on 16 vCPUs (Intel Xeon).", "Our DFT code, r²SCAN single point with electric field gradients on a coarser k-mesh as a check (9 atoms, 1,620 k-points, spin-polarised): 83 s on 16 vCPUs (Intel Xeon).", "Our DFT code, r²SCAN single point (9 atoms, 784 k-points, spin-polarised): 47 s on 16 vCPUs (AMD EPYC).", "Together these used 83 vCPU-minutes."]}}